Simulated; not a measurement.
{"formula": "LaMg2Ni9", "space_group": "R-3m", "property": "surface energy and work function", "of": {"face": "(0 1 -1 2)", "termination": "3 Ni, with Mg at 0.16 Å beneath it as cut"}, "method": {"name": "r²SCAN on a slab", "program": "dft", "known_error": "In our r²SCAN tests on four faces of Fe and Ni, work functions were 0.25 to 1.0 eV too low, and Fe's mean surface energy matched measurement; other magnets' are untested."}, "notes": ["The slab was started in the crystal's magnetic order, and no other was tried at the face.", "The surface stress is rough: in our test on one face of a metal, it went from 0.8 to 1.9 N/m with the mesh and the thickness.", "The moments are sizes, for each element's outermost atoms, however deep those lie. Each is within a sphere whose radius is about 0.4 of its atom's shortest bond, so a change in that bond at the face changes the value by that alone.", "The cut breaks 24.7 Ni–Ni (2.41 to 2.81 Å), 19.7 Mg–Ni (2.79 to 2.85 Å), 14.8 La–Ni (2.81 to 3.15 Å) and 4.9 Mg–Mg (2.99 Å) bonds per nm², for the two new faces together.", "The slab is bare and stoichiometric. A learned potential (PET-OMat) chose its cut and starting positions, from which r²SCAN relaxed it. A reconstruction may have been missed, and no other thickness was tried."], "caution": "The crystal's structure or ground state is in some doubt; see the notes after the results.", "values": {"surface_energy_J_per_m2": 1.85, "work_function_eV": 4.32, "tensile_surface_stress_averaged_over_directions_N_per_m": 0.9, "outer_atoms_move_out_from_slab_middle_A": {"Ni": -0.12}, "moment_within_spheres_of_topmost_atoms_μB": {"Ni": 0.5}, "their_moment_within_spheres_in_the_crystal_μB": {"Ni": 0.43}}, "structure": {"cell": {"a": 4.866, "c": 23.522}, "sites": [["La", "3a", 0, 0, 0], ["Mg", "6c", 0, 0, 0.1451], ["Ni", "3b", 0, 0, 0.5], ["Ni", "6c", 0, 0, 0.3337], ["Ni", "18h", 0.1652, 0.8348, 0.248]], "relaxed_in": "r²SCAN", "starting_structure": "a measured one from the Crystallography Open Database", "slab": {"atoms": 36, "thickness_A": 11.9, "surface_cell": {"a": 4.87, "b": 8.33, "gamma": 90.0}}}, "ground_state": {"method": "r²SCAN", "program": "dft", "energy_above_hull_meV_per_atom": 8, "magnetic_order": "ferromagnetic"}, "notes_on_the_results": {"notes": ["The remaining notes are on the crystal's structure and ground state.", "DFT often gives a metal weak moments that the real one lacks, so this one's may not be real."]}, "run_times": {"this_property": ["The learned potential PET-OMat, first guess at the structure, which DFT may not use (12 atoms): 11 s on 4 vCPUs (AMD EPYC).", "The learned potential PET-OMat, screening and relaxations of candidate slabs, 4 runs (at most 96 atoms): from 51 s (1 face) to 3.2 min (12 faces) on 16 vCPUs, summing to 6.3 min.", "r²SCAN relaxation in a fixed cell, 5 runs (spin-polarised, cell with vacuum): from 52 s (24 atoms, 64 k-points, 4 steps) to 9.6 min (72 atoms, 24 k-points, 6 steps) on 16 vCPUs (Intel Xeon), summing to 23 min.", "r²SCAN single point, 8 runs (spin-polarised): from 79 s (24 atoms, 144 k-points, cell with vacuum) to 13 min (72 atoms, 48 k-points, cell with vacuum) on 16 vCPUs, summing to 42 min.", "r²SCAN single point, 2 runs (12 atoms, spin-polarised): 3.6 min (1,344 k-points) and 4.2 min (1,296 k-points) on 4 vCPUs.", "Together these used 20 vCPU-hours.", "These runs were for 5 cuts of its faces together."]}}